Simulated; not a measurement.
{"material": "amorphous Si₃₂Te₆₃Se₅", "family": "infrared chalcogenide glasses", "design": {"base": "Te", "second": "Se", "second_percent": 5, "third": "Si", "third_percent": 32, "fourth": null, "fourth_percent": 0}, "nominal_atomic_percent": {"Se": 5.0, "Si": 32.0, "Te": 63.0}, "method": "A learned potential (a NEP) cooled 6 melts of about 100 atoms (starting temperature 1200 K) at 0.7 K/ps, under 0.3 GPa, and another, PET-MAD, annealed them. r²SCAN+rVV10 then relaxed each glass's atoms and volume at 0 K. The melts were cooled under a load, which was chosen to bring six trial glasses near their measured densities. So fast a quench leaves more disorder than a real glass has, and the composition may really crystallise or unmix. VASP then calculated the cells in r²SCAN+rVV10 at one k-point, without spin. A learned potential proposes how the ions follow a strain or a field, and directions in which it slides are pinned. That can leave one cell's modulus a fifth too high. The moduli are Voigt's averages, an upper bound. Neighbours are counted within 0.4 Å of the sum of their covalent radii but not across four-membered rings, and their means are over the atoms. The mean bond length averages each kind of bond's median. The formation energy is from the elements' crystals and molecules, with no correction. The electrons' responses are plain r²SCAN's. The spectrum is of independent electrons on a finer mesh, with the empty bands raised by HSE06's shift. Tauc's line is fitted where α is 100,000 to 400,000 per cm. The index is at 1550 nm, from that spectrum alone. The index leaves out the defects' absorption, below the Tauc gap or under 0.25 eV in r²SCAN. A nearly gapless cell's index can be a fifth from the others'.", "check_against_measurements": {"summary": "Against measurements on chalcogenide films and glasses, this method's mean error, and its root-mean-square error in a change, were: density 3% low and 4% (32 cases, and 1 with no value); Young's modulus 14% low and 20% (32 cases); index 7% high and 11% (18 cases); dielectric constant κ 4% high and 24% (8 cases, and 2 with no value); Tauc gap 22% low and 29% (27 cases). Over amorphous materials of all sorts, they were 1% high and 2% for 50 bond lengths, and 1% high and 13% for 53 coordination numbers. Between like materials the Tauc gap did no better than predicting no change. There were too few cases to judge dielectric constant κ. No formation energy or thermal conductivity was compared.", "properties": {"density": {"bar": "met", "least_change_taken_as_resolved": "10%"}, "Young's modulus": {"bar": "missed, with an error in a change of 20%, against a bar of 13% and 44% for predicting no change", "least_change_taken_as_resolved": "22%"}, "refractive index": {"bar": "missed, with an error in a change of 11%, against a bar of 3.5% and 22% for predicting no change", "least_change_taken_as_resolved": "13%"}, "mean bond length": {"bar": "missed, with an error in a change of 2.7% among films, against a bar of 2% and 22% for predicting no change", "least_change_taken_as_resolved": "4%"}, "mean coordination number": {"bar": "missed, with an error in a change of 13% (15% among films), against a bar of 10% and 69% for predicting no change", "least_change_taken_as_resolved": "17%"}}, "failed": {"Tauc gap, between like materials": "an error in a change of 29%, against a bar of 9% and 24% for predicting no change"}}, "remarks": ["Tauc's line is fitted to the cells' mean r²SCAN spectrum of independent electrons, raised by that much, where α is 100,000 to 400,000 cm⁻¹."], "density_g_per_cm3": {"mean": 4.329, "standard_error": 0.02, "cells": 6}, "youngs_modulus_gpa": {"mean": 16.419, "standard_error": 0.926, "cells": 6}, "refractive_index": {"mean": 2.962, "standard_error": 0.063, "cells": 4}, "static_dielectric_constant": {"mean": 12.045, "standard_error": 1.168, "cells": 4}, "tauc_gap_ev": {"mean": 1.108, "standard_error": 0.092, "cells": 4}, "mean_coordination": {"mean": 2.65, "standard_error": 0.007, "cells": 6}, "mean_bond_length_angstrom": {"mean": 2.528, "standard_error": 0.002, "cells": 6}, "formation_energy_ev_per_atom": {"mean": -0.01, "standard_error": 0.003, "cells": 6}, "neighbours": {"Se": {"Si": {"number": 2.0, "median_distance_angstrom": 2.299}}, "Si": {"Se": {"number": 0.312, "median_distance_angstrom": 2.299}, "Si": {"number": 0.562, "median_distance_angstrom": 2.356}, "Te": {"number": 3.125, "median_distance_angstrom": 2.532}}, "Te": {"Si": {"number": 1.587, "median_distance_angstrom": 2.532}, "Te": {"number": 0.429, "median_distance_angstrom": 2.784}}}, "spectrum": {"note": "Near and below the gap it includes the defect states that so fast a quench leaves.", "photon_energy_ev": [0.1, 0.6, 1.1, 1.6, 2.1, 2.6, 3.1, 3.6, 4.1], "epsilon_2": [0.0, 0.055, 0.638, 1.985, 4.411, 6.55, 7.473, 7.635, 8.018]}, "notes_on_the_results": {"remarks": ["HSE06's highest filled and lowest empty levels at Γ, which may be a defect's, lie 0.98, 1.16, 1.58, 0.66 eV apart in the cells. It puts the six levels on each side of the gap 0.42 eV further apart, on average, than r²SCAN does.", "The cells' own indices are 3.084, 3.036, 2.796, 2.925, and those cells' mean density is 4.349 g/cm³."]}, "run_times": ["melt and quench on a learned NEP in LAMMPS, and an anneal on PET-MAD-S 1.6, 6 runs (100 atoms): 606 to 1,341 s each on 4 vCPUs (AMD EPYC, Intel Xeon).", "r²SCAN+rVV10 relaxation in VASP, 6 runs (100 atoms): 476 to 884 s each on 16 vCPUs (AMD EPYC, Intel Xeon).", "r²SCAN response to a field in VASP, 4 runs (100 atoms): 931 to 3,023 s each on 16 vCPUs (AMD EPYC, Intel Xeon).", "r²SCAN+rVV10 force constants in VASP, 4 runs (100 atoms): 528 to 917 s each on 16 vCPUs (Intel Xeon).", "r²SCAN+rVV10 elastic constants in VASP, 6 runs (100 atoms): 846 to 1,518 s each on 16 vCPUs (AMD EPYC, Intel Xeon).", "HSE06 levels in VASP, 4 runs (100 atoms): 139 to 203 s each on 16 vCPUs (AMD EPYC, Intel Xeon).", "r²SCAN optical spectrum in VASP, 4 runs (100 atoms): 429 to 609 s each on 16 vCPUs (AMD EPYC, Intel Xeon)."]}